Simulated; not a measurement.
{"formula": "ScNi4Cd", "space_group": "F-43m", "property": "Bader charges", "method": {"name": "r²SCAN, with Bader's analysis of the density", "program": "our DFT code", "known_error": "In our tests on over 100 crystals, our DFT code's and VASP's mean charges of an element differed by 0.01 e in the median, and by about 0.3 e at most, in perchlorates, where our DFT code's match a calculation with all the electrons."}, "notes": ["A Bader charge is not an oxidation state: in a salt it's usually smaller, and in an alloy it also counts how the atoms share the space.", "Our own script averages the atoms' charges, and gives any maximum of the density on a bond between two like atoms of a non-metal or metalloid to those atoms.", "Electrons between the atoms, as in an electride, count as an atom's unless the density has a maximum there."], "structure": {"cell": {"a": 6.815}, "sites": [["Sc", "4a", 0, 0, 0], ["Ni", "16e", 0.6245, 0.6245, 0.6245], ["Cd", "4c", 0.25, 0.25, 0.25]], "relaxed_in": "r²SCAN", "starting_structure": "a calculated one from the Materials Project"}, "values": {"mean_charges_e": {"Sc": 1.58, "Ni": -0.42, "Cd": 0.09}, "mean_basin_volumes_Å3": {"Sc": 10.3, "Ni": 13.1, "Cd": 16.6}}, "ground_state": {"method": "r²SCAN", "program": "our DFT code", "energy_above_hull_meV_per_atom": 0, "magnetic_order": "none"}, "run_times": {"this_property": ["Our DFT code, r²SCAN single point with Bader charges (6 atoms, 10×10×10 k-mesh): 13 s on 4 vCPUs (AMD EPYC)."]}}